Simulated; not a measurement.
{"formula": "HfPt2Ag", "space_group": "I4/mmm", "property": "orbital make-up of the electronic states", "method": {"name": "r²SCAN, with Löwdin's projections of the states", "program": "our DFT code", "known_error": "In our tests on 61 crystals, our DFT code and VASP agreed within 0.05 eV on a centre and 1 point on a share nine times in ten, but another choice of orbitals often changes a share by 10 to 60% of itself, and typically moves a centre by 0.1 eV, or by 0.3 for an early metal's d and 0.7 for a metal's p."}, "notes": ["Our DFT code projects the states on free atoms' orbitals, made orthogonal by Löwdin's method, and our own script averages over energy, so counts and shares are approximate.", "A shell's centre is the mean energy of the middle 80% of its filled states, over all its element's atoms, and its marks are the means around their 10% and 90% points. Its count includes its share of the bonds, so a formally empty shell has one too.", "Energies are from the Fermi level, and states are counted down to −12 eV, or −17 for Hf 5d. A shell may have gaps between its marks, so its centre is a mean and needn't be a level. Weight in a distant band can pull a mark far out, and the centre too.", "Densities of states are of both spins, and are converged to about 5%, except beside narrow peaks and in dips. Those at the Fermi level are averaged over about 0.1 eV, so beside a steep edge they take in its tail.", "The rest of the states lies in shells that aren't named, such as most elements' outer s, or in no orbital, as between the atoms. Most metals' empty p shells aren't projected on, so their neighbours' counts and shares take in part of that weight.", "These states are calculated without spin–orbit coupling, which would split Hf 5d and Pt 5d."], "values": {"filled_shells": {"Hf 5d": {"electrons_per_atom": 3.0, "centre_eV": -3.42, "lower_mark_eV": -6.4, "upper_mark_eV": -0.5}, "Pt 5d": {"electrons_per_atom": 9.0, "centre_eV": -3.62, "lower_mark_eV": -5.9, "upper_mark_eV": -1.9}, "Ag 4d": {"electrons_per_atom": 9.7, "centre_eV": -5.42, "lower_mark_eV": -6.6, "upper_mark_eV": -3.0}}, "states_at_the_fermi_level_per_eV_per_atom": 0.32, "mean_states_per_eV_per_atom_in_ranges_from_the_fermi_level": {"−1.5 to 0 eV": 0.38, "−0.3 to 0 eV": 0.35, "0 to 0.3 eV": 0.31, "0 to 1.5 eV": 0.46}, "shares_at_the_fermi_level_percent": {"Hf 5d": 48, "Pt 5d": 18, "Ag 4d": 4, "the rest": 30}, "states_at_the_fermi_level_per_eV_per_atom_of_its_element": {"Hf 5d": 0.61, "Pt 5d": 0.11, "Ag 4d": 0.055}}, "structure": {"cell": {"a": 4.1, "c": 7.885}, "sites": [["Hf", "2a", 0, 0, 0], ["Pt", "4d", 0, 0.5, 0.25], ["Ag", "2b", 0, 0, 0.5]], "relaxed_in": "r²SCAN", "starting_structure": "a calculated one from the Alexandria database"}, "ground_state": {"method": "r²SCAN", "program": "our DFT code", "energy_above_hull_meV_per_atom": 62, "magnetic_order": "none"}, "notes_on_the_results": {"notes": ["Within 1.5 eV of the Fermi level the density of states, per eV and atom and averaged over about 0.1 eV, is highest (1.10) at +1.15 eV. Within 1.5 eV of the Fermi level it is lowest (0.15) at +0.85 eV."]}, "run_times": {"this_property": ["Our DFT code, r²SCAN single point with density of states (4 atoms, 10×10×10 k-mesh, 18×18×18 k-mesh for the density of states): 39 s on 4 vCPUs (Intel Xeon)."]}}